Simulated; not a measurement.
{"subject": "Diffusion of one Mo adatom on W(110) with Zn in a quarter of its top layer", "series": ["Adatoms on W(110) with Zn in a quarter of its top layer, in which the adatom changes", "Mo adatoms on W(110), with a solute in a quarter of its top layer, in which the solute changes"], "substrate": "The cell has W₆₀Zn₄ and one adatom, in 10.95 × 10.95 Å at 109°, and is 22.2 Å high. It was cut from the bcc crystal (a = 3.162 Å in r²SCAN+rVV10), with close-packed rows along x, and its lowest 32 atoms are held. The added element's arrangement is a chosen model, p(2×2), and wasn't compared with others, such as mixed, clustered or misfitted ones. The clean slab was relaxed in each semilocal method, also from one random shake, which found nothing lower by over 0.02 eV. No other reconstruction was tried, whatever the real face does.", "method": {"r²SCAN+rVV10": "Plane-wave PAW in the DFT code, with a cutoff of 450 eV (the middle of a smooth one), 3 × 3 k-points centred on Γ, Gaussian smearing of 0.15 eV extrapolated to zero, and a dipole correction. Spin is collinear, with a free moment. Each site and saddle is converged to 0.03 eV/Å on DFT's own forces, and each saddle's DFT curvature along its path is negative or nearly zero, unless a doubt says otherwise. Forces had an SCF tolerance of 1e-6 eV an atom, which is looser than the default. Each energy had the default, and the program's search for lower electronic states.", "PBEsol": "Converged in the same way at its own lattice constant (-0.2%), with a cutoff of 420 eV. Its points began at r²SCAN+rVV10's, and it had no search of its own for other sites or paths.", "RPBE": "Converged in the same way at its own lattice constant (+1.1%), with a cutoff of 420 eV. Its points began at r²SCAN+rVV10's, and it had no search of its own for other sites or paths.", "search": "The learned potential PET-MAD-S v1.6.0 and then PET-OMAD-S v1.0.0, corrected to this case's 24 r²SCAN+rVV10 points, proposed the structures. From 14 unlike places it found 2 sites and traced 4 paths between sites, and 3 exchanges with one surface atom, of which DFT followed the lowest if it came within about 0.6 eV of the hops. Every energy here is DFT's, but which sites a saddle joins, and the stability of each point in other directions, rest on that corrected potential. An exchange that DFT didn't follow can still end far below the adatom's lowest site.", "left_out": "The energies have no zero-point or thermal part, and no spin–orbit coupling. The cell is neutral, and the surface has no defects but those named."}, "known_errors": ["No measurement on a strained, capped, alloyed or partly covered metal was compared. Against 87 measured barriers on flat faces, mostly of metals, r²SCAN+rVV10's median error is 26% (0.08 eV), more often too high than too low, which misses our mark of 20%. Between cases that share an adatom or a substrate and differ by over 0.1 eV, it has the right order in 169 of 186 pairs, with a mean error of 47% of the mean difference. The measurements have errors too, and those of different laboratories sometimes differ severalfold. On the 67 that all three have, the median errors are 25% in r²SCAN+rVV10, 26% in PBEsol and 19% in RPBE.", "Against 26 measured adsorption energies of metal atoms, nearly all on metals, r²SCAN+rVV10's median error is 26% (0.53 eV; always guessing the measured median gives 15%), and it binds too strongly in 21. That misses our mark of 10%.", "A harder search from other starts, begun on another potential, was made for 24 random cases of this sort. It changed none of 31 barriers by over 0.03 eV, and 2 more had a value in only one of the searches. Rearranged structures are only met by chance, and it met one over 0.1 eV below the usual search's lowest in 1 of those cases. In one its lowest site was 1.6 eV (20%) higher.", "In 15 random cases on flat metals, two more layers with a finer k-mesh and more vacuum changed barriers by a mean of 0.01 eV (2% of their mean size) and at most 0.03 eV, and adsorption energies by a mean of 0.04 eV (1% or less of their mean size) and at most 0.14 eV. In 1 case the larger cell gave no barrier. In one more the two cells' lowest sites were unlike structures, 2.8 eV apart.", "In 11 random cases on flat metals, a wider cell changed barriers by a mean of 0.01 eV (3% of their mean size) and at most 0.07 eV, and adsorption energies by a mean of 0.04 eV (1% of their mean size) and at most 0.11 eV. In one more the two cells' lowest sites were unlike structures, 1.1 eV apart."], "meanings": "An adsorption energy is from the clean slab and the free atom, and is negative where the atom binds. A barrier for hopping is the highest saddle on the lowest route that was found from the adatom's lowest site to a copy of it, less that site's energy. A structure counts as rearranged, and not as a site, if an atom of the slab has left its place, or if the adatom lies over 2 Å below where it would touch the slab from above (by covalent radii).", "energies_eV": {"barrier for hopping, in the easiest direction": {"r²SCAN+rVV10": 1.589, "PBEsol": 1.636, "RPBE": 1.689}, "adsorption energy": {"r²SCAN+rVV10": -5.139, "PBEsol": -6.181, "RPBE": -4.992}}, "agreement_between_methods": ["The barrier for hopping spans 0.100 eV among these 3 methods, or 6% of their mean size.", "The adsorption energy spans 1.189 eV among these 3 methods, or 22% of their mean size.", "They agree on the sign of each energy that more than one of them gives."], "rates_per_second": {"about": "At 25, 100, 250 and 400 °C, for crossing one copy of that saddle from the site that its barrier counts from, by transition-state theory with no tunnelling or recrossing. Every method takes r²SCAN+rVV10's prefactors, which treat the adatom alone, on a held slab, as a quantum harmonic oscillator. The prefactors haven't been checked against measurements, and an error of 0.1 eV in a barrier changes a rate 49-fold at 25 °C and 5.6-fold at 400 °C.", "hopping, in the easiest direction": {"prefactor": "3.9e12, 3.8e12, 3.8e12, 3.8e12 (from vibrations of 2.9, 4.1 and 7.5 THz at the site, and 4.0 and 5.9 THz across the saddle)", "r²SCAN+rVV10": "5.4e-15, 1.3e-9, 1.9e-3, 4.8e0", "PBEsol": "8.6e-16, 3.1e-10, 6.6e-4, 2.1e0", "RPBE": "1.1e-16, 5.9e-11, 2.0e-4, 8.5e-1", "fastest_over_slowest": "49, 22, 9.2, 5.6"}}, "routes_in_r²SCAN+rVV10": {"barrier for hopping, in the easiest direction": "Routes of this height span the whole plane. On the corrected potential one of them has 2 moves, of 3.0 and 2.5 Å, and advances by (-1.8, 5.2) Å."}, "sites_and_saddles_in_r²SCAN+rVV10": {"lowest site": {"place": "0.3 Å from a long bridge (the lattice's own site)", "nearest_neighbours_A": "2 W at 2.43, 1 W at 2.66", "height_over_the_clean_slab's_outermost_atom_A": 1.57, "most_displaced_atom_of_the_slab": "Zn, by 0.18 Å", "adatom's_Bader_charge_e": -0.1, "adatom's_Hirshfeld_moment_muB": 0.0, "change_in_the_work_function_eV": -0.45, "atoms_around_the_adatom_A": "Mo 0.00 0.00 0.00; W -0.68 -1.47 -1.82; W 1.16 1.13 -1.82; W -1.61 1.14 -1.78; Zn 2.05 -1.45 -1.39; W 0.27 -0.19 -3.97; Zn -3.45 -1.47 -1.58; Zn 0.24 3.74 -1.58"}, "saddle of the hop": {"energy_over_the_lowest_site_eV": 1.589, "place": "a short bridge", "nearest_neighbours_A": "1 W at 2.31", "height_over_the_clean_slab's_outermost_atom_A": 1.61, "most_displaced_atom_of_the_slab": "Zn, by 0.38 Å", "adatom's_Bader_charge_e": 0.05, "adatom's_Hirshfeld_moment_muB": 1.29, "cell's_moment_muB": 0.93, "change_in_the_work_function_eV": -0.48, "adatom's_rough_share_of_the_motion_along_the_path": 0.88, "atoms_around_the_adatom_A": "Mo 0.00 0.00 0.00; W -0.59 1.30 -1.82; Zn 0.42 -1.48 -1.91; W 2.12 1.30 -1.83; W -2.27 -1.22 -1.79; W 3.10 -1.25 -1.84; W -3.34 1.33 -1.86"}, "other site 1": {"energy_over_the_lowest_site_eV": 0.384, "place": "a long bridge (the lattice's own site)", "nearest_neighbours_A": "1 W at 2.43, 1 Zn at 2.48, 2 W at 2.61", "height_over_the_clean_slab's_outermost_atom_A": 1.38, "most_displaced_atom_of_the_slab": "Zn, by 0.35 Å", "adatom's_Bader_charge_e": -0.08, "adatom's_Hirshfeld_moment_muB": 0.0, "change_in_the_work_function_eV": -0.42, "atoms_around_the_adatom_A": "Mo 0.00 0.00 0.00; W 1.02 1.45 -1.66; Zn -1.14 -1.62 -1.50; W 1.65 -1.28 -1.56; W -1.76 1.13 -1.56; W -0.03 -0.05 -3.77"}}, "clean_surface": {"work_function_eV": {"r²SCAN+rVV10": 4.83, "PBEsol": 4.78, "RPBE": 4.55}, "top_layer's_d_band_centre_from_the_Fermi_level_eV": {"r²SCAN+rVV10": {"W": 0.06, "Zn": -6.69}}}, "free_atom": {"moment_muB": {"r²SCAN+rVV10": 6.0, "PBEsol": 6.0, "RPBE": 6.0}}, "run_times": ["r²SCAN+rVV10 relaxation of a bulk metal in the DFT code (1 atoms): 9 s on 8 vCPUs (AMD EPYC).", "r²SCAN+rVV10 relaxation of a clean slab (64 atoms): 457 s on 16 vCPUs (AMD EPYC).", "search for sites and paths on the learned potential PET-MAD-S v1.6.0 (65 atoms): 395 s on 8 vCPUs (AMD EPYC).", "r²SCAN+rVV10 single points that steer the search in the DFT code, 7 runs (65 atoms): 212 to 700 s each on 16 vCPUs (AMD EPYC, AMD EPYC 9755, Intel Xeon, Intel Xeon 6975P-C).", "search for sites and paths on the learned potential PET-OMAD-S v1.0.0, corrected to the DFT points so far, 3 runs (65 atoms): 129 to 245 s each on 8 vCPUs (AMD EPYC).", "r²SCAN+rVV10 points that settle a minimum, and its search for lower states, in the DFT code, 2 runs (65 atoms): 801 to 1,182 s each on 16 vCPUs (Intel Xeon).", "r²SCAN+rVV10 points that settle a saddle, and its search for lower states, in the DFT code (65 atoms): 746 s on 16 vCPUs (AMD EPYC).", "r²SCAN+rVV10 single point of a clean slab, with the search for lower states, in the DFT code (64 atoms): 412 s on 16 vCPUs (AMD EPYC).", "r²SCAN+rVV10 states of a free atom in the DFT code (1 atoms): 25 s on 8 vCPUs (AMD EPYC).", "r²SCAN+rVV10 single points for the adatom's vibrations in the DFT code, 2 runs (65 atoms): 406 to 1,728 s each on 16 vCPUs (AMD EPYC, Intel Xeon).", "PBEsol relaxation of a bulk metal in the DFT code (1 atoms): 8 s on 8 vCPUs (AMD EPYC).", "PBEsol relaxation of a clean slab, 2 runs (64 atoms): 33 to 266 s each on 16 vCPUs (AMD EPYC).", "PBEsol single point of a clean slab, with the search for lower states, in the DFT code (64 atoms): 463 s on 16 vCPUs (Intel Xeon).", "PBEsol states of a free atom in the DFT code (1 atoms): 10 s on 8 vCPUs (AMD EPYC).", "PBEsol points that settle a minimum, and its search for lower states, in the DFT code (65 atoms): 432 s on 16 vCPUs (Intel Xeon).", "PBEsol points that settle a saddle, and its search for lower states, in the DFT code (65 atoms): 1,174 s on 16 vCPUs (AMD EPYC 9755).", "RPBE relaxation of a bulk metal in the DFT code (1 atoms): 7 s on 8 vCPUs (AMD EPYC).", "RPBE relaxation of a clean slab, 2 runs (64 atoms): 71 to 287 s each on 16 vCPUs (Intel Xeon).", "RPBE single point of a clean slab, with the search for lower states, in the DFT code (64 atoms): 691 s on 16 vCPUs (Intel Xeon).", "RPBE states of a free atom in the DFT code (1 atoms): 9 s on 8 vCPUs (AMD EPYC).", "RPBE points that settle a minimum, and its search for lower states, in the DFT code (65 atoms): 594 s on 16 vCPUs (Intel Xeon 6975P-C).", "RPBE points that settle a saddle, and its search for lower states, in the DFT code (65 atoms): 1,456 s on 16 vCPUs (Intel Xeon)."]}